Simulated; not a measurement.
{"formula": "MnRh6Cu", "space_group": "P4/mmm", "property": "orbital make-up of the electronic states", "method": {"name": "r²SCAN, with Löwdin's projections of the states", "program": "our DFT code", "known_error": "In our tests on 61 crystals, our DFT code and VASP agreed within 0.05 eV on a centre and 1 point on a share nine times in ten, but another choice of orbitals often changes a share by 10 to 60% of itself, and typically moves a centre by 0.1 eV, or by 0.3 for an early metal's d and 0.7 for a metal's p."}, "notes": ["Our DFT code projects the states on free atoms' orbitals, made orthogonal by Löwdin's method, and our own script averages over energy, so counts and shares are approximate.", "A shell's centre is the mean energy of the middle 80% of its filled states, over all its element's atoms, and its marks are the means around their 10% and 90% points. Its count includes its share of the bonds, so a formally empty shell has one too.", "Energies are from the Fermi level, and states are counted down to −12 eV. A shell may have gaps between its marks, so its centre is a mean and needn't be a level. Weight in a distant band can pull a mark far out, and the centre too.", "Densities of states are of both spins, and are converged to about 5%, except beside narrow peaks and in dips. Those at the Fermi level are averaged over about 0.1 eV, so beside a steep edge they take in its tail.", "The rest of the states lies in shells that aren't named, such as most elements' outer s, or in no orbital, as between the atoms. Most metals' empty p shells aren't projected on, so their neighbours' counts and shares take in part of that weight.", "The remaining notes are on the crystal's structure and ground state.", "r²SCAN can give a metal moments that are too large, or that the real one lacks, and can choose the wrong order."], "structure": {"cell": {"a": 3.784, "c": 7.538}, "sites": [["Mn", "1a", 0, 0, 0], ["Rh", "1c", 0.5, 0.5, 0], ["Rh", "1d", 0.5, 0.5, 0.5], ["Rh", "4i", 0, 0.5, 0.2509], ["Cu", "1b", 0, 0, 0.5]], "relaxed_in": "r²SCAN", "starting_structure": "a calculated one from the Alexandria database"}, "values": {"filled_shells": {"Mn 3d": {"electrons_per_atom": 5.5, "centre_eV": -2.99, "lower_mark_eV": -5.0, "upper_mark_eV": -0.9}, "Rh 4d": {"electrons_per_atom": 8.3, "centre_eV": -2.79, "lower_mark_eV": -5.1, "upper_mark_eV": -0.5}, "Cu 3d": {"electrons_per_atom": 9.7, "centre_eV": -2.68, "lower_mark_eV": -4.4, "upper_mark_eV": -1.1}}, "states_at_the_fermi_level_per_eV_per_atom": 1.34, "mean_states_per_eV_per_atom_in_ranges_from_the_fermi_level": {"−1.5 to 0 eV": 1.44, "−0.3 to 0 eV": 1.41, "0 to 0.3 eV": 1.05, "0 to 1.5 eV": 0.83}, "shares_at_the_fermi_level_percent": {"Rh 4d": 83, "Mn 3d": 7, "Cu 3d": 4, "the rest": 6}, "states_at_the_fermi_level_per_eV_per_atom_of_its_element": {"Mn 3d": 0.71, "Rh 4d": 1.48, "Cu 3d": 0.47}}, "ground_state": {"method": "r²SCAN", "program": "our DFT code", "energy_above_hull_meV_per_atom": 61, "magnetic_order": "antiferromagnetic"}, "notes_on_the_results": {"notes": ["Within 1.5 eV of the Fermi level the density of states, per eV and atom and averaged over about 0.1 eV, is highest (1.69) at −0.50 eV. Within 1.5 eV of the Fermi level it is lowest (0.40) at the upper end of that range."]}, "run_times": {"this_property": ["Our DFT code, r²SCAN single point with density of states (16 atoms, 7×7×7 k-mesh, 13×13×13 k-mesh for the density of states, spin-polarised): 37 s on 16 vCPUs (AMD EPYC)."]}}